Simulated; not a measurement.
{"formula": "Mg3SeS2", "space_group": "Immm", "property": "Seebeck coefficient against doping and temperature", "of": {"carriers": "electrons"}, "method": {"name": "Boltzmann equation at a constant relaxation time, on HSE06's bands with spin–orbit coupling, as our own script fitted them to its levels and r²SCAN's", "program": "The DFT code and BoltzTraP2 26.3.1"}, "notes": ["BoltzTraP2 interpolated the bands from 333 k-points that symmetry leaves distinct, and misses further points near the edges by about 1 meV.", "Each mass is that of one parabolic band with as many electrons and the same conductivity or Seebeck coefficient.", "The values without an axis are for grains of all orientations side by side.", "While one sign of carrier conducts, the coefficient depends on how the relaxation time changes with energy, and not on its length. The second set of values has scattering in proportion to the density of states, which in doped crystals missed measurements by more, nearly always falling short, and sometimes had the wrong sign.", "The highest power factor is sought among the dopings of 10¹⁷ to 10²¹ per cm³ that give the coefficient the carriers' own sign, and leave the Fermi level within 0.5 eV of the gap.", "Doping only moves the Fermi level in the static crystal's bands, which is crude at 10²¹ per cm³. Phonon drag and polarons are left out, and whether the crystal can be so doped or so heated isn't calculated.", "The remaining notes are on the crystal's structure and ground state.", "The gap in r²SCAN is typically 20 to 30% too narrow, by our tests."], "caution": "Some of these results are doubtful; see the notes after them.", "values": {"net_doping_per_cm3": [1e+18, 1e+19, 1e+20, 1e+21], "seebeck_coefficient_microvolt_per_K": {"300 K": [-443, -250, -91, -23], "600 K": [-535, -339, -157, -44], "900 K": [-590, -392, -204, -65]}, "seebeck_coefficient_with_scattering_by_density_of_states_microvolt_per_K": {"300 K": [-389, -202, -61, -11], "600 K": [-484, -289, -116, -22], "900 K": [-538, -341, -157, -34]}, "seebeck_coefficient_by_axis_microvolt_per_K": {"a": {"300 K": [-444, -251, -91, -23], "600 K": [-536, -339, -157, -46], "900 K": [-590, -393, -204, -69]}, "b": {"300 K": [-441, -248, -91, -22], "600 K": [-534, -338, -156, -45], "900 K": [-589, -392, -203, -66]}, "c": {"300 K": [-444, -250, -91, -23], "600 K": [-536, -339, -157, -42], "900 K": [-590, -392, -203, -59]}}, "conductivity_over_relaxation_time_1e18_per_ohm_m_s": {"300 K": [0.087, 0.86, 8.3, 72], "600 K": [0.084, 0.84, 8.2, 71], "900 K": [0.081, 0.81, 8.0, 70]}, "conductivity_over_relaxation_time_by_axis_1e18_per_ohm_m_s": {"a": {"300 K": [0.086, 0.85, 8.3, 72], "600 K": [0.083, 0.83, 8.1, 71], "900 K": [0.081, 0.81, 7.9, 71]}, "b": {"300 K": [0.089, 0.88, 8.4, 72], "600 K": [0.085, 0.85, 8.2, 71], "900 K": [0.082, 0.82, 8.0, 71]}, "c": {"300 K": [0.086, 0.85, 8.3, 73], "600 K": [0.083, 0.83, 8.1, 72], "900 K": [0.081, 0.8, 7.9, 69]}}, "fermi_level_above_the_conduction_band_bottom_eV": {"300 K": [-0.07, 0.0, 0.11, 0.48], "600 K": [-0.19, -0.07, 0.09, 0.47], "900 K": [-0.34, -0.15, 0.05, 0.46]}, "conductivity_mass_in_electron_masses": {"300 K": [0.32, 0.33, 0.34, 0.39], "600 K": [0.34, 0.34, 0.35, 0.39], "900 K": [0.35, 0.35, 0.35, 0.4]}, "seebeck_mass_in_electron_masses": {"300 K": [0.68, 0.68, 0.69, 0.76], "600 K": [0.69, 0.69, 0.7, 0.74], "900 K": [0.7, 0.7, 0.71, 0.74]}, "highest_power_factor_over_relaxation_time_1e10_W_per_m_K2_s": {"300 K": 7.3, "600 K": 20, "900 K": 37}, "doping_at_that_power_factor_per_cm3": {"300 K": 5e+19, "600 K": 1e+20, "900 K": 3e+20}, "seebeck_coefficient_at_that_power_factor_microvolt_per_K": {"300 K": -131, "600 K": -131, "900 K": -133}, "gap_of_these_bands_eV": 3.19}, "structure": {"cell": {"a": 3.74, "b": 5.302, "c": 11.236}, "sites": [["Mg", "2a", 0, 0, 0], ["Mg", "4i", 0, 0, 0.3254], ["Se", "2d", 0.5, 0, 0.5], ["S", "4j", 0.5, 0, 0.1665]], "relaxed_in": "r²SCAN", "starting_structure": "a calculated one from the Alexandria database"}, "ground_state": {"method": "r²SCAN", "program": "dft", "energy_above_hull_meV_per_atom": 15, "magnetic_order": "none"}, "notes_on_the_results": {"notes": ["The bands are r²SCAN's, corrected by a fit to HSE06's own levels at 63 k-points. Near the edges the fit misses a point that is left out of it by about 1 meV, on average.", "The bands have a gap of 3.19 eV, against a gap of 2.93 eV in r²SCAN with spin–orbit coupling.", "Within 0.3 eV of their bottom, the conduction bands have minima at the zone-boundary point k = (0.5, 0, 0.5) (2 valleys) and at the zone-boundary point k = (0, 0, 1) (one valley, 0.01 eV higher). Here k is in the reciprocal axes of the conventional cell. Valleys with a barrier of under 15 meV between them count as one."], "on_the_method": {"known_error": "In our only tests with gaps over 1 eV in r²SCAN, on three oxides and TiCoSb, whose gaps reach 2.2 eV, it fell short of all 14 measured coefficients, typically by a third."}}, "run_times": {"this_property": ["r²SCAN+SOC single point with band energies, 3 runs (6 atoms, 72 k-points): from 10 s (bands at 141 k-points) to 12 s (bands at 152 k-points) on 16 vCPUs (AMD EPYC), summing to 33 s.", "r²SCAN+SOC single point with band energies, 3 runs (6 atoms, 72 k-points): from 13 s (bands at 8 k-points) to 14 s (bands at 15 k-points) on 4 vCPUs (AMD EPYC), summing to 40 s.", "Gaussian-process model of a hybrid's correction to the bands, 3 runs: 2 s each on 4 vCPUs (AMD EPYC), summing to 6 s.", "HSE06+SOC single point with band energies, 2 runs (6 atoms, 48 k-points, light settings): 36 s (bands at 20 k-points) and 54 s (bands at 28 k-points) on 16 vCPUs (AMD EPYC).", "BoltzTraP2, band interpolation and Boltzmann transport (6 atoms, 6 bands, 333 irreducible k-points): 10 s on 4 vCPUs (AMD EPYC).", "BoltzTraP2, band interpolation and search for valleys (6 atoms, 6 bands, 333 irreducible k-points): 6 s on 4 vCPUs (AMD EPYC).", "Together these used 37 vCPU-minutes."]}}